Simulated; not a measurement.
{"material": "R32 Ni₃Se₂(01-12) on Pbcn Mo₂C(010)", "family": "joints between two conductors", "design": {"substrate": "Mo2C", "film": "Ni3Se2", "fit": 1}, "method": "One abrupt interface between two stoichiometric slabs in vacuum, at 0 K, with the film strained to the substrate. Indices are on the axes of each space group's standard setting. Each crystal was relaxed beforehand in r²SCAN+rVV10 in VASP. The learned potential PET-MAD ranked its faces and endings, and with D3 chose the arrangement, and but for magnetic metals and some other magnets set the film's thinning and inner displacements and each slab's far face, which DFT holds as they are. r²SCAN+rVV10 in our DFT code (PAW, 480 eV, dipole correction) relaxed up to 6 Å on each side of the interface, and the same atoms of each slab alone, for up to three pairs of endings. The values are those of the pair with the highest work of separation less the cost of its two cuts, which is the potential's less what the bare slabs gain in DFT.", "check_against_measurements": {"summary": "The works were compared with published values for 30 pairs. The 6 pairs of solid elements, whose values rest on estimated surface energies, were 0.27 J/m² off (root mean square), but the 24 of a metal on a carbide, nitride or boride, mostly measured as liquid drops and then raised by 28% (the median by which the solid metals' calculated surface energies exceed their liquids' measured surface tensions), were 1.3 J/m² too high on average, and their differences hardly beat predicting none (1.15 against 1.26 J/m²). The work functions of 41 faces, nearly all of elements, were 0.31 eV off, and 0.11 eV too low on average. Works between other compounds, and the distance, are unchecked. About a fifth of the library was added after this comparison: most of its magnets, ordered alloys and semimetals, every crystal of over 24 atoms, and those with Pr, Nd or a noble gas.", "properties": {"work of separation": {"bar": "missed, with an error in a change of 1.18 J/m², against a bar of 0.45 and 1.44 for predicting no change", "least_change_taken_as_resolved": "1.45 J/m²"}, "contact potential": {"bar": "missed, with an error in a change of 0.41 eV, against a bar of 0.30 and 0.82 for predicting no change", "least_change_taken_as_resolved": "0.45 eV"}}}, "warnings": ["Nothing tests how far the two crystals would react in time, or whether this interface could be grown. Other faces, endings or oxygen contents can give very different values."], "caution": "Some of these results are doubtful; see the notes after them.", "substrate": {"formula": "Mo2C", "space_group": "Pbcn", "lattice_lengths_A": [4.721, 6.046, 5.207], "face": "(010)", "cells_in_the_ending": 1, "outer_planes_before_relaxing": "Mo₂C, Mo₂C at 1.5 Å", "on_the_relaxed_bare_face": "each element's outermost atom lies at a depth of 0.0 Å for C and 0.3 Å for Mo", "bare_work_function_eV": 4.2}, "film": {"formula": "Ni3Se2", "space_group": "R32", "lattice_lengths_A": [5.96, 5.96, 7.173], "face": "(01-12)", "cells_in_the_ending": 1, "outer_planes_before_relaxing": "Se, Ni at 0.8 Å, Ni at 1.5 Å, Ni at 2.3 Å (the cut goes through a plane of Se₂, and leaves it partly filled, with Se)", "on_the_relaxed_bare_face": "each element's outermost atom lies at a depth of 0.0 Å for Se and 0.8 Å for Ni", "note": "The lattice lengths are the unstrained crystal's, and the bare levels the strained film's.", "bare_work_function_eV": 4.88}, "fit": "4 cells of Ni₃Se₂(01-12) on 4 of Mo₂C(010), with [2-201] along [10-1], in 98.3 Å² and 176 atoms; the film is strained by +3.6% and −5.0% in the plane and +1.0% along its normal", "values": {"work_of_separation_J_per_m2": 2.84, "shortest_distance_across_A": 1.86, "contact_potential_eV": 0.68}, "standard_errors": {"work_of_separation_J_per_m2": 0.01, "contact_potential_eV": 0.11, "shortest_distance_across_A": 0.01}, "definitions": {"work_of_separation_J_per_m2": "The energy to part the interface into two relaxed slabs, with the film still strained.", "shortest_distance_across_A": "The shortest distance between an atom of the substrate and one of the film.", "contact_potential_eV": "The film's work function less the substrate's, on the bare faces that join.", "standard_errors": "Rough allowances for tied endings, a field in a slab, charge in r²SCAN's bands or a semimetal's gap on the k-mesh. They aren't statistical, and leave out the method's own error."}, "search": ["the learned potential PET-MAD, with D3's dispersion, relaxed 32 placings of 2 pairs of endings, and has a work of separation of 3.02 J/m² for this one", "Mo₂C ends, before relaxing and in one cell of its face, in Mo₂C, Mo₂C at 1.5 Å", "Ni₃Se₂ ends, before relaxing and in one cell of its face, in Se, Ni at 0.8 Å, Ni at 1.5 Å, Ni at 2.3 Å (the cut goes through a plane of Se₂, and leaves it partly filled, with Se)", "Ni₃Se₂ is chiral, and the search may have laid it in either hand"], "other_endings": ["in the same DFT with Mo₂C ending in another arrangement of the same planes, which ranks 0.01 J/m² behind: contact potential +0.46 eV and work of separation 2.87 J/m², with a bare work function of 4.42 eV for Mo₂C and Ni–C nearest across (its joined cell's furthest atom, of Ni, moved 3.13 Å; less sure, for a rearranged joined cell and the start of a reaction or of mixing)", "another pair of endings ties with the first, in this ranking or in the potential's alone, so its values could have come first"], "bonding": "shortest distance across 1.86 Å (Ni–C, the film's atom first); contacts within 1.17 times their covalent radii and 0.7 Å of both atoms' shortest: Ni–C 6.1 per nm² at 1.86–2.01 Å, Se–Mo 8.1 per nm² at 2.43–2.82 Å, Ni–Mo 8.1 per nm² at 2.57–2.75 Å", "structure": {"cell_A": [[4.721, 5.207, 0.0], [-9.442, 10.415, 0.0], [0.0, 0.0, 38.4]], "symbols": "C Mo Mo Mo Mo C C Mo Mo Mo Mo C C Mo Mo Mo Mo C C Mo Mo Mo Mo C C Mo Mo Mo Mo C C Mo Mo Mo Mo C C Mo Mo Mo Mo C C Mo Mo Mo Mo C C Mo Mo Mo Mo C C Mo Mo Mo Mo C C Mo Mo Mo Mo C C Mo Mo Mo Mo C C Mo Mo Mo Mo C C Mo Mo Mo Mo C C Mo Mo Mo Mo C C Mo Mo Mo Mo C Se Ni Ni Ni Se Se Ni Ni Ni Se Se Ni Ni Ni Se Se Ni Ni Ni Se Se Ni Ni Ni Se Se Ni Ni Ni Se Se Ni Ni Ni Se Se Ni Ni Ni Se Se Ni Ni Ni Se Se Ni Ni Ni Se Se Ni Ni Ni Se Se Ni Ni Ni Se Se Ni Ni Ni Se Se Ni Ni Ni Se Se Ni Ni Ni Se Se Ni Ni Ni Se", "substrate_atoms": 96, "positions_from_the_learned_potential_A": [[-2.36, 9.11, 7.36], [-1.11, 5.45, 7.69], [-3.61, 7.56, 7.69], [-3.62, 10.0, 8.9], [-1.1, 8.22, 8.9], [-2.36, 6.5, 8.89], [-4.72, 9.11, 10.49], [-3.51, 7.38, 10.48], [-1.21, 5.63, 10.48], [-1.21, 8.22, 11.95], [-3.52, 10.0, 11.95], [-4.72, 6.51, 11.95], [-2.35, 9.1, 13.48], [-1.14, 5.62, 13.52], [-3.55, 7.38, 13.5], [-3.58, 10.0, 14.9], [-1.13, 8.23, 14.96], [-2.33, 6.51, 14.98], [-4.72, 9.08, 16.44], [-3.47, 7.38, 16.52], [-1.25, 5.64, 16.57], [-1.22, 8.18, 17.85], [-3.44, 10.09, 17.7], [-4.66, 6.51, 18.04], [-7.08, 9.11, 7.36], [-1.11, 10.65, 7.69], [-3.61, 12.77, 7.69], [-8.34, 10.0, 8.9], [-5.82, 8.22, 8.9], [-2.36, 11.71, 8.89], [-4.72, 14.32, 10.49], [-3.51, 12.59, 10.48], [-1.21, 10.84, 10.48], [-5.93, 8.22, 11.95], [-8.24, 10.0, 11.95], [-4.72, 11.72, 11.95], [-7.1, 9.12, 13.48], [-1.13, 10.8, 13.48], [-3.58, 12.61, 13.49], [-8.3, 9.99, 14.99], [-5.87, 8.22, 14.91], [-2.35, 11.71, 14.92], [-4.73, 14.31, 16.53], [-3.47, 12.63, 16.45], [-1.21, 10.83, 16.46], [-5.93, 8.08, 17.8], [-8.29, 10.1, 17.95], [-4.74, 11.69, 17.93], [2.36, 3.9, 7.36], [-5.83, 10.65, 7.69], [1.11, 2.35, 7.69], [1.1, 4.79, 8.9], [-5.82, 13.42, 8.9], [-7.08, 11.71, 8.89], [0.0, 3.9, 10.49], [1.21, 2.18, 10.48], [-5.93, 10.84, 10.48], [-5.93, 13.43, 11.95], [1.21, 4.79, 11.95], [-0.0, 1.3, 11.95], [2.35, 3.9, 13.5], [-5.89, 10.83, 13.49], [1.14, 2.2, 13.52], [1.13, 4.79, 14.97], [-5.88, 13.42, 14.98], [-7.1, 11.72, 14.96], [0.01, 3.93, 16.54], [1.21, 2.18, 16.51], [-5.95, 10.8, 16.45], [-5.92, 13.36, 17.99], [1.18, 4.96, 17.95], [-0.1, 1.3, 17.94], [-2.36, 3.9, 7.36], [3.61, 5.45, 7.69], [1.11, 7.56, 7.69], [-3.62, 4.79, 8.9], [-1.1, 3.01, 8.9], [2.36, 6.5, 8.89], [0.0, 9.11, 10.49], [1.21, 7.38, 10.48], [3.51, 5.63, 10.48], [-1.21, 3.02, 11.95], [-3.52, 4.79, 11.95], [-0.0, 6.51, 11.95], [-2.35, 3.91, 13.49], [3.56, 5.62, 13.49], [1.15, 7.41, 13.49], [-3.56, 4.79, 14.95], [-1.16, 3.02, 14.97], [2.33, 6.51, 14.95], [0.04, 9.13, 16.54], [1.2, 7.37, 16.52], [3.47, 5.58, 16.46], [-1.28, 2.9, 17.81], [-3.48, 4.86, 17.92], [-0.05, 6.56, 18.19], [-1.28, 2.99, 31.04], [-1.44, 5.06, 30.15], [-3.62, 5.87, 29.34], [-0.46, 3.3, 28.76], [0.49, 7.77, 28.13], [-1.85, 5.03, 27.91], [-4.09, 4.69, 27.24], [-0.63, 6.45, 26.52], [1.27, 7.95, 25.79], [-1.25, 3.23, 25.11], [-0.09, 9.67, 24.99], [-1.14, 5.37, 24.23], [-3.65, 5.85, 23.42], [-0.52, 3.42, 22.7], [0.48, 7.73, 21.64], [-1.96, 5.21, 21.91], [-3.94, 4.66, 20.72], [3.44, 5.64, 19.12], [1.23, 7.69, 19.2], [-2.55, 9.06, 19.69], [-2.46, 6.89, 31.04], [-2.62, 8.97, 30.15], [-4.8, 9.77, 29.34], [-1.64, 7.2, 28.76], [-5.41, 6.47, 28.13], [-3.03, 8.93, 27.91], [-5.27, 8.59, 27.24], [-1.82, 10.36, 26.52], [-4.64, 6.65, 25.79], [-2.43, 7.14, 25.11], [-6.0, 8.37, 24.99], [-2.28, 9.27, 24.34], [-4.77, 9.77, 23.67], [-1.64, 7.34, 22.73], [-5.39, 6.28, 21.67], [-3.19, 8.96, 22.26], [-5.44, 8.62, 21.6], [-0.58, 6.16, 20.03], [-1.13, 10.82, 19.21], [-6.98, 8.81, 19.93], [-3.64, 10.8, 31.04], [-3.8, 12.87, 30.15], [-5.98, 13.68, 29.34], [-2.82, 11.11, 28.76], [-6.59, 10.37, 28.13], [-4.21, 12.84, 27.91], [-6.45, 12.5, 27.24], [-7.72, 9.06, 26.52], [-5.82, 10.56, 25.79], [-3.61, 11.04, 25.11], [-7.18, 12.27, 24.99], [-3.47, 13.18, 24.3], [-5.93, 13.65, 23.6], [-2.75, 11.18, 22.77], [-6.58, 10.47, 22.47], [-4.17, 12.9, 22.1], [-6.26, 12.44, 21.44], [-3.44, 12.29, 19.1], [-5.78, 10.63, 19.1], [-7.5, 12.01, 19.65], [-4.82, 14.7, 31.04], [-0.26, 1.16, 30.15], [2.28, 7.17, 29.34], [-8.72, 9.8, 28.76], [1.67, 3.86, 28.13], [-0.67, 1.12, 27.91], [1.82, 5.99, 27.24], [0.55, 2.55, 26.52], [2.45, 4.05, 25.79], [-4.79, 14.95, 25.11], [1.09, 5.77, 24.99], [0.03, 1.48, 24.24], [2.3, 7.14, 23.46], [-8.81, 9.93, 22.78], [1.74, 3.95, 22.32], [-0.7, 1.22, 21.93], [1.91, 5.99, 21.11], [-4.71, 14.22, 20.22], [2.13, 3.82, 20.02], [-0.24, 3.89, 19.85]], "relaxed_positions_A": [[-2.36, 9.11, 7.36], [-1.11, 5.45, 7.69], [-3.61, 7.56, 7.69], [-3.62, 10.0, 8.9], [-1.1, 8.22, 8.9], [-2.36, 6.5, 8.89], [-4.72, 9.11, 10.49], [-3.51, 7.38, 10.48], [-1.21, 5.63, 10.48], [-1.21, 8.22, 11.95], [-3.52, 10.0, 11.95], [-4.72, 6.51, 11.95], [-2.35, 9.1, 13.49], [-1.15, 5.63, 13.5], [-3.54, 7.37, 13.48], [-3.57, 9.99, 14.91], [-1.15, 8.26, 15.0], [-2.34, 6.51, 14.98], [-4.7, 9.1, 16.45], [-3.5, 7.37, 16.51], [-1.23, 5.65, 16.56], [-1.19, 8.18, 17.86], [-3.49, 10.07, 17.76], [-4.66, 6.51, 18.07], [-7.08, 9.11, 7.36], [-1.11, 10.65, 7.69], [-3.61, 12.77, 7.69], [-8.34, 10.0, 8.9], [-5.82, 8.22, 8.9], [-2.36, 11.71, 8.89], [-4.72, 14.32, 10.49], [-3.51, 12.59, 10.48], [-1.21, 10.84, 10.48], [-5.93, 8.22, 11.95], [-8.24, 10.0, 11.95], [-4.72, 11.72, 11.95], [-7.09, 9.12, 13.49], [-1.17, 10.83, 13.46], [-3.56, 12.6, 13.47], [-8.3, 9.95, 14.99], [-5.88, 8.23, 14.94], [-2.36, 11.71, 14.95], [-4.76, 14.28, 16.55], [-3.48, 12.62, 16.48], [-1.2, 10.83, 16.49], [-5.91, 8.12, 17.81], [-8.33, 10.04, 17.97], [-4.75, 11.68, 18.0], [2.36, 3.9, 7.36], [-5.83, 10.65, 7.69], [1.11, 2.35, 7.69], [1.1, 4.79, 8.9], [-5.82, 13.42, 8.9], [-7.08, 11.71, 8.89], [0.0, 3.9, 10.49], [1.21, 2.18, 10.48], [-5.93, 10.84, 10.48], [-5.93, 13.43, 11.95], [1.21, 4.79, 11.95], [-0.0, 1.3, 11.95], [2.35, 3.9, 13.51], [-5.91, 10.84, 13.47], [1.15, 2.19, 13.5], [1.15, 4.79, 15.0], [-5.9, 13.44, 14.98], [-7.11, 11.7, 14.96], [0.01, 3.93, 16.57], [1.2, 2.18, 16.5], [-5.96, 10.81, 16.47], [-5.96, 13.35, 18.0], [1.18, 4.94, 17.99], [-0.06, 1.29, 17.95], [-2.36, 3.9, 7.36], [3.61, 5.45, 7.69], [1.11, 7.56, 7.69], [-3.62, 4.79, 8.9], [-1.1, 3.01, 8.9], [2.36, 6.5, 8.89], [0.0, 9.11, 10.49], [1.21, 7.38, 10.48], [3.51, 5.63, 10.48], [-1.21, 3.02, 11.95], [-3.52, 4.79, 11.95], [-0.0, 6.51, 11.95], [-2.35, 3.91, 13.49], [3.54, 5.62, 13.47], [1.18, 7.4, 13.47], [-3.55, 4.78, 14.95], [-1.15, 3.04, 14.98], [2.36, 6.52, 14.96], [0.06, 9.13, 16.54], [1.22, 7.37, 16.54], [3.48, 5.58, 16.49], [-1.26, 2.91, 17.86], [-3.51, 4.84, 17.94], [-0.04, 6.56, 18.18], [-1.26, 3.02, 31.13], [-1.42, 5.1, 30.24], [-3.6, 5.9, 29.43], [-0.44, 3.33, 28.86], [0.51, 7.8, 28.22], [-1.83, 5.06, 28.0], [-4.07, 4.72, 27.34], [-0.62, 6.49, 26.62], [1.28, 7.99, 25.88], [-1.23, 3.27, 25.2], [-0.08, 9.71, 25.08], [-1.13, 5.43, 24.33], [-3.63, 5.89, 23.54], [-0.52, 3.48, 22.84], [0.48, 7.72, 21.69], [-1.99, 5.2, 22.0], [-3.97, 4.62, 20.64], [3.44, 5.66, 19.13], [1.26, 7.68, 19.22], [-2.55, 8.97, 19.71], [-2.44, 6.93, 31.13], [-2.6, 9.01, 30.24], [-4.78, 9.81, 29.43], [-1.62, 7.24, 28.86], [-5.39, 6.5, 28.22], [-3.02, 8.97, 28.0], [-5.25, 8.63, 27.34], [-1.8, 10.4, 26.62], [-4.62, 6.69, 25.88], [-2.41, 7.18, 25.2], [-5.98, 8.41, 25.08], [-2.26, 9.31, 24.42], [-4.77, 9.8, 23.77], [-1.66, 7.33, 22.8], [-5.38, 6.2, 21.77], [-3.22, 8.98, 22.36], [-5.51, 8.52, 21.83], [-0.51, 6.19, 20.09], [-1.17, 10.78, 19.21], [-6.89, 8.76, 20.03], [-3.62, 10.84, 31.13], [-3.78, 12.91, 30.24], [-5.96, 13.72, 29.43], [-2.8, 11.14, 28.86], [-6.57, 10.41, 28.22], [-4.2, 12.88, 28.0], [-6.43, 12.53, 27.34], [-7.7, 9.1, 26.62], [-5.8, 10.59, 25.88], [-3.59, 11.08, 25.2], [-7.16, 12.31, 25.08], [-3.46, 13.23, 24.38], [-5.91, 13.69, 23.69], [-2.78, 11.2, 22.87], [-6.59, 10.46, 22.55], [-4.2, 12.94, 22.2], [-6.29, 12.45, 21.53], [-3.36, 12.35, 19.04], [-5.89, 10.63, 19.08], [-7.57, 11.99, 19.79], [-4.8, 14.74, 31.13], [-0.24, 1.19, 30.24], [2.3, 7.21, 29.43], [-8.7, 9.84, 28.86], [1.69, 3.9, 28.22], [-0.65, 1.16, 28.0], [1.83, 6.03, 27.34], [0.56, 2.59, 26.62], [2.46, 4.08, 25.88], [-4.77, 14.99, 25.2], [1.11, 5.8, 25.08], [0.04, 1.52, 24.34], [2.31, 7.17, 23.54], [-8.83, 9.97, 22.86], [1.75, 3.97, 22.38], [-0.71, 1.3, 22.05], [1.94, 6.0, 21.15], [-4.67, 14.18, 20.24], [2.19, 3.82, 20.07], [-0.23, 3.9, 19.9]], "largest_force_eV_per_A": 0.041}, "notes_on_the_results": {"warnings": ["The joined cell has rearranged, moving an atom of Ni in Ni₃Se₂ by 3.2 Å, and another search could end elsewhere.", "The crystals have begun to react or mix, and the values include that. These atoms have lost at least half of their shortest bonds to their own crystal, and are bonded to the other: 1 Se of Ni₃Se₂ (from Ni to Mo), 1 Ni of Ni₃Se₂ (from Se to C) and 1 Ni of Ni₃Se₂ (from Ni to C)."]}, "run_times": ["structure search with the learned potential PET-MAD and D3 (176 atoms): 442 s on 16 vCPUs (AMD EPYC).", "r²SCAN+rVV10 relaxation of a slab in our DFT code, 5 runs (80 to 176 atoms): 141 to 738 s each on 16 vCPUs (Intel Xeon).", "r²SCAN+rVV10 single point of a slab in our DFT code, 5 runs (80 to 176 atoms): 77 to 633 s each on 16 vCPUs (Intel Xeon)."]}